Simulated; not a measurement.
{"material": "amorphous SiO₂/largely crystalline HfO₂ with an oxide layer of 75% B and 25% Tm", "family": "dipole layers between amorphous silica and largely crystalline hafnia", "design": {"dopant": "Tm", "codopant": "B", "share": 75}, "added_cations_1e14_per_cm2": {"B": 5.44, "Tm": 1.81}, "method": "Learned potentials made this structure. NEP89 quenched the two films, and PET-MAD relaxed them, and then, with every mass set to 25 u, melted the middle of the stack at 5000 K, held it at 3200 K for 4.5 ps, cooled it to 1400 K in 9 ps and then to 100 K, and relaxed it. r²SCAN in our DFT code at 500 eV (PAW, Γ point, dipole correction) then relaxed it for up to 12 steps, towards 0.12 eV/Å. Atoms tagged 0 stayed where the potentials put them, and those tagged 2 moved as one body. The undoped stacks' and crystalline oxides' values were calculated beforehand in our DFT code, with the same PAW files. A threshold shift is the vacuum step of a blank, which is the same stack with a layer of HfO₂, less this stack's. The learned potential is poor for open 4f shells, so it melted Lu in place of Tm, and only the DFT relaxation tells the two apart. There Tm is trivalent, with its 4f electrons held in the core, so their levels are left out of the gap.", "check_against_measurements": "This method missed its check: for six elements, differences between mean shifts were 0.32 V off, where 0.25 was allowed and predicting no change gives 0.44. That supports a large change's direction, and not its size. The other quantities are unchecked. No measured shift was compared for B. No measured shift was compared for Tm.", "limits": "There is no silicon channel, gate metal or fixed charge, and the layer was put at the interface by hand. The potentials have no explicit long-range electrostatics. PET-MAD's energies favour large dipoles more than r²SCAN's do, so it probably exaggerates differences between layers. The slab's free faces can set its gap. The melt's height is fixed by an assumed volume for each oxide, which the added thickness mostly repeats.", "note": "This is one small glass. Its step scatters from glass to glass by 0.6 to 1.2 V, depending on the layer, so only the mean of many is a prediction. A state's shares are as our DFT code divides it among the atoms, and another division would give other shares.", "caution": "Some of these results are doubtful; see the notes after them.", "zero_of_the_shifts": "The blank only adds HfO₂ to HfO₂, which should shift nothing, yet its vacuum step lies 0.26 ± 0.05 V from that of the stack with no layer, for an unknown cause. So the zero of these shifts is unsure by about that much, and those from the blank were mostly more negative than the measured ones. This layer's mean shift is negative from the blank and positive from the stack with no layer, so the calculation doesn't show which way it moves a threshold.", "threshold_shift_of_all_cells_V": {"mean": -0.228, "standard_error": 0.086, "cells": 127, "mean_from_the_stack_with_no_layer": 0.036}, "r2SCAN": {"vacuum_step_hafnia_less_silica_eV": -0.414, "slab_gap_eV": 3.928, "highest_filled_state_shares": {"O": 0.96, "Si": 0.0, "Hf": 0.04, "B": 0.0, "Tm": 0.0}, "lowest_empty_state_shares": {"O": 0.37, "Si": 0.0, "Hf": 0.61, "B": 0.01, "Tm": 0.01}, "threshold_shift_V": -0.613, "largest_force_left_eV_per_angstrom": 0.056, "dopants": {"B": {"effective_coordination_number": 2.81, "oxygen_bond_angstrom": 1.354, "share_of_its_oxygens_on_Si": 0.29, "share_of_its_oxygens_on_Hf": 0.65}, "Tm": {"effective_coordination_number": 5.45, "oxygen_bond_angstrom": 2.212, "share_of_its_oxygens_on_Si": 0.25, "share_of_its_oxygens_on_Hf": 0.75}}, "Si_O_Si_bridges": 44, "oxygens_on_one_Si": 8, "O_O_bonds": 0}, "structure_from_the_learned_potentials": {"cell_angstrom": [10.5, 10.5, 29.0], "elements": "O Si O Si O O O O O O Si O Si O O O O Si O Si O O O Si O O Si O O O O Si Si Si O O Si O Si O O O O O O O Si Si Si O Si O Si Si O Si O O O O Si O Si Si O O O O O O Si O O Hf O O O O O O O Hf O O Hf O O Hf Hf Hf Hf O O O O O Hf O O O O O Hf O Hf Hf Hf O Hf O Hf Hf O O O Hf O Hf Hf O O O O Hf O O O O O O Hf O O Hf O O Hf O O Hf Hf O O O O B B B O O O B Tm O O O O O B O B O O Tm", "tags": "10001100010110110101101110011001111100011100111000100111100001000000010011211212221112221112221121211221212112211211211221221222211222112112221111111111111111111111", "positions_angstrom": [[0.997, 3.363, 10.293], [8.499, 0.38, 6.642], [6.005, 5.307, 8.235], [9.253, 5.872, 7.178], [7.134, 2.56, 12.613], [6.789, 3.825, 10.329], [2.183, 1.842, 8.423], [8.112, 10.235, 8.086], [0.698, 2.908, 6.503], [6.706, 9.066, 9.832], [9.8, 2.844, 7.35], [0.556, 6.031, 10.062], [0.962, 1.952, 9.512], [5.594, 0.103, 7.616], [2.486, 4.948, 11.62], [8.807, 10.232, 11.312], [1.512, 9.627, 8.092], [7.202, 10.096, 11.032], [10.091, 1.973, 8.686], [9.821, 7.101, 9.873], [4.259, 4.087, 9.8], [7.318, 10.379, 5.63], [6.714, 0.902, 10.092], [3.721, 3.927, 11.305], [7.736, 0.362, 13.94], [7.854, 5.862, 6.345], [1.434, 7.113, 6.328], [0.751, 9.208, 11.983], [2.681, 8.491, 10.179], [1.994, 0.681, 6.063], [9.397, 4.352, 7.716], [10.312, 9.864, 10.834], [2.802, 1.353, 12.746], [0.947, 4.793, 11.042], [9.33, 6.462, 13.957], [6.365, 9.787, 12.362], [5.011, 2.874, 6.428], [5.503, 6.865, 6.127], [4.252, 7.87, 6.135], [8.952, 6.888, 11.243], [3.571, 1.847, 14.109], [0.734, 0.643, 10.421], [9.069, 6.907, 8.441], [4.816, 9.271, 5.419], [10.206, 8.664, 9.757], [5.027, 4.191, 12.287], [6.638, 3.949, 11.951], [2.5, 8.381, 8.484], [2.096, 2.129, 6.819], [8.59, 2.023, 6.62], [2.362, 9.017, 11.748], [5.71, 4.23, 5.846], [5.738, 3.947, 9.111], [9.056, 5.837, 12.496], [7.6, 5.104, 12.52], [7.937, 1.99, 13.891], [10.292, 4.8, 12.185], [1.685, 7.072, 7.948], [0.053, 6.23, 6.21], [9.991, 10.393, 6.336], [1.025, 9.971, 6.562], [3.207, 2.426, 11.602], [6.66, 10.376, 8.798], [6.28, 5.552, 6.634], [3.852, 8.416, 7.602], [5.303, 1.534, 5.546], [3.381, 3.003, 6.394], [5.571, 2.79, 7.972], [1.128, 8.597, 5.733], [1.223, 1.432, 13.109], [5.718, 0.02, 5.993], [2.946, 6.941, 5.642], [1.3, 0.284, 19.913], [4.356, 8.583, 17.872], [6.504, 9.126, 21.761], [7.957, 10.172, 17.155], [4.134, 6.93, 18.982], [6.501, 3.88, 21.762], [5.574, 5.158, 14.838], [8.254, 3.554, 23.573], [8.253, 8.805, 23.574], [4.751, 4.994, 22.056], [10.403, 3.352, 16.359], [0.073, 0.556, 17.682], [9.962, 1.228, 19.431], [10.002, 9.128, 21.757], [1.26, 1.111, 23.521], [8.252, 10.242, 22.048], [6.474, 6.259, 16.076], [1.198, 9.715, 16.602], [6.458, 0.032, 18.913], [10.005, 1.153, 21.566], [4.754, 1.111, 23.52], [3.0, 3.881, 21.763], [6.077, 5.172, 17.723], [0.377, 3.156, 19.205], [4.754, 10.241, 22.048], [4.566, 10.008, 19.776], [1.25, 3.551, 23.581], [2.265, 8.179, 17.641], [8.488, 5.495, 16.591], [6.503, 6.404, 21.571], [3.002, 7.657, 23.152], [8.124, 5.333, 19.564], [3.002, 2.404, 23.148], [4.721, 3.644, 18.27], [10.003, 2.407, 23.149], [3.33, 4.852, 17.143], [9.842, 6.889, 15.835], [1.248, 8.804, 23.575], [1.252, 4.992, 22.055], [9.283, 4.495, 18.167], [7.544, 2.574, 15.31], [3.005, 1.158, 21.56], [0.397, 5.902, 17.374], [2.356, 6.194, 18.188], [4.748, 3.552, 23.576], [6.193, 6.341, 19.464], [4.234, 0.632, 15.74], [10.006, 3.876, 21.762], [8.245, 1.114, 23.518], [1.685, 4.994, 19.69], [1.259, 6.364, 23.524], [1.251, 10.244, 22.047], [6.337, 8.322, 18.841], [3.007, 6.407, 21.568], [3.001, 9.132, 21.766], [10.002, 6.403, 21.571], [8.254, 6.363, 23.526], [1.718, 4.244, 14.856], [3.141, 0.927, 19.404], [6.501, 1.154, 21.562], [4.754, 8.801, 23.574], [6.503, 7.655, 23.153], [5.238, 1.822, 18.98], [5.384, 10.274, 17.198], [10.003, 7.66, 23.15], [4.959, 4.761, 19.949], [7.908, 7.949, 16.011], [6.5, 2.406, 23.146], [8.254, 4.993, 22.053], [4.753, 6.361, 23.53], [2.775, 2.942, 19.039], [2.859, 0.242, 17.45], [9.584, 2.067, 13.79], [0.207, 1.272, 13.988], [8.465, 8.997, 16.731], [0.811, 3.81, 15.604], [5.482, 10.355, 14.466], [4.519, 2.538, 16.449], [1.119, 8.024, 15.089], [1.626, 3.669, 19.327], [3.914, 3.956, 15.018], [2.644, 8.132, 13.13], [0.245, 0.494, 15.12], [3.135, 10.42, 12.061], [9.848, 8.684, 16.894], [8.291, 0.114, 19.838], [2.192, 8.553, 14.37], [2.743, 9.657, 15.075], [6.508, 10.307, 13.624], [8.662, 2.541, 18.26], [5.003, 7.538, 16.38], [9.036, 1.481, 16.378]]}, "structure_after_r2SCAN": {"cell_angstrom": [10.5, 10.5, 29.0], "elements": "O Si O Si O O O O O O Si O Si O O O O Si O Si O O O Si O O Si O O O O Si Si Si O O Si O Si O O O O O O O Si Si Si O Si O Si Si O Si O O O O Si O Si Si O O O O O O Si O O Hf O O O O O O O Hf O O Hf O O Hf Hf Hf Hf O O O O O Hf O O O O O Hf O Hf Hf Hf O Hf O Hf Hf O O O Hf O Hf Hf O O O O Hf O O O O O O Hf O O Hf O O Hf O O Hf Hf O O O O B B B O O O B Tm O O O O O B O B O O Tm", "tags": "10001100010110110101101110011001111100011100111000100111100001000000010011211212221112221112221121211221212112211211211221221222211222112112221111111111111111111111", "positions_angstrom": [[1.02, 3.294, 10.316], [8.499, 0.38, 6.642], [6.005, 5.307, 8.235], [9.253, 5.872, 7.178], [7.203, 2.476, 12.554], [6.793, 3.762, 10.306], [2.183, 1.842, 8.423], [8.112, 10.235, 8.086], [0.698, 2.908, 6.503], [6.718, 8.989, 9.727], [9.8, 2.844, 7.35], [0.588, 5.938, 10.021], [0.964, 1.911, 9.508], [5.594, 0.103, 7.616], [2.516, 4.886, 11.619], [8.862, 10.085, 11.238], [1.512, 9.627, 8.092], [7.259, 9.922, 10.976], [10.091, 1.973, 8.686], [9.876, 7.034, 9.852], [4.269, 4.127, 9.788], [7.318, 10.379, 5.63], [6.738, 0.805, 10.151], [3.755, 3.882, 11.285], [7.826, 0.224, 13.777], [7.854, 5.862, 6.345], [1.434, 7.113, 6.328], [0.857, 9.176, 11.974], [2.739, 8.438, 10.137], [1.994, 0.681, 6.063], [9.397, 4.352, 7.716], [10.39, 9.78, 10.816], [2.956, 1.275, 12.663], [0.983, 4.728, 11.036], [9.377, 6.414, 13.896], [6.48, 9.487, 12.302], [5.011, 2.874, 6.428], [5.503, 6.865, 6.127], [4.252, 7.87, 6.135], [9.001, 6.84, 11.212], [3.788, 1.727, 13.987], [0.753, 0.586, 10.388], [9.069, 6.907, 8.441], [4.816, 9.271, 5.419], [10.339, 8.572, 9.751], [5.063, 4.096, 12.286], [6.682, 3.87, 11.933], [2.5, 8.381, 8.484], [2.096, 2.129, 6.819], [8.59, 2.023, 6.62], [2.463, 8.959, 11.696], [5.71, 4.23, 5.846], [5.738, 3.947, 9.111], [9.094, 5.778, 12.455], [7.652, 5.034, 12.45], [8.055, 1.839, 13.77], [10.328, 4.741, 12.166], [1.685, 7.072, 7.948], [0.053, 6.23, 6.21], [9.991, 10.393, 6.336], [1.025, 9.971, 6.562], [3.294, 2.356, 11.503], [6.66, 10.376, 8.798], [6.28, 5.552, 6.634], [3.852, 8.416, 7.602], [5.303, 1.534, 5.546], [3.381, 3.003, 6.394], [5.571, 2.79, 7.972], [1.128, 8.597, 5.733], [1.392, 1.37, 13.044], [5.718, 0.02, 5.993], [2.946, 6.941, 5.642], [1.612, 0.121, 19.72], [4.649, 8.443, 17.717], [6.83, 8.942, 21.568], [8.228, 10.05, 17.022], [4.427, 6.777, 18.806], [6.828, 3.695, 21.569], [5.862, 5.047, 14.67], [8.581, 3.369, 23.38], [8.58, 8.62, 23.381], [5.078, 4.809, 21.863], [10.657, 3.2, 16.125], [0.363, 0.449, 17.502], [10.27, 1.083, 19.265], [10.329, 8.943, 21.564], [1.587, 0.926, 23.328], [8.579, 10.058, 21.855], [6.761, 6.138, 15.907], [1.446, 9.565, 16.494], [6.761, -0.105, 18.764], [10.332, 0.968, 21.374], [5.081, 0.926, 23.327], [3.326, 3.696, 21.57], [6.359, 5.048, 17.543], [0.69, 3.003, 18.996], [5.08, 10.056, 21.856], [4.872, 9.866, 19.615], [1.577, 3.366, 23.388], [2.543, 8.041, 17.486], [8.759, 5.351, 16.467], [6.829, 6.219, 21.378], [3.329, 7.472, 22.959], [8.423, 5.164, 19.405], [3.328, 2.22, 22.955], [5.023, 3.507, 18.096], [10.33, 2.222, 22.956], [3.608, 4.727, 16.96], [10.088, 6.762, 15.737], [1.575, 8.62, 23.382], [1.579, 4.807, 21.862], [9.579, 4.348, 18.016], [7.725, 2.42, 15.204], [3.332, 0.973, 21.367], [0.678, 5.738, 17.214], [2.648, 6.059, 18.025], [5.075, 3.367, 23.383], [6.498, 6.195, 19.291], [4.458, 0.524, 15.646], [10.332, 3.692, 21.569], [8.572, 0.93, 23.325], [1.999, 4.834, 19.507], [1.585, 6.179, 23.331], [1.578, 10.059, 21.854], [6.629, 8.18, 18.672], [3.334, 6.222, 21.375], [3.328, 8.947, 21.573], [10.329, 6.218, 21.378], [8.581, 6.178, 23.333], [1.972, 4.148, 14.663], [3.452, 0.791, 19.253], [6.827, 0.969, 21.369], [5.08, 8.616, 23.381], [6.83, 7.47, 22.96], [5.534, 1.693, 18.814], [5.646, 10.159, 17.061], [10.33, 7.475, 22.957], [5.274, 4.608, 19.764], [8.17, 7.828, 15.928], [6.827, 2.221, 22.953], [8.581, 4.808, 21.86], [5.079, 6.176, 23.337], [3.08, 2.791, 18.842], [3.126, 0.098, 17.293], [9.7, 1.863, 13.627], [0.344, 1.102, 13.858], [8.738, 8.863, 16.643], [1.065, 3.689, 15.395], [5.622, 10.118, 14.382], [4.809, 2.423, 16.274], [1.338, 7.847, 14.966], [1.935, 3.517, 19.122], [4.185, 3.862, 14.857], [2.803, 8.014, 12.999], [0.381, 0.291, 14.957], [3.265, 10.348, 11.962], [10.111, 8.53, 16.836], [8.616, -0.055, 19.66], [2.379, 8.424, 14.253], [2.916, 9.534, 14.93], [6.627, 10.092, 13.528], [8.951, 2.403, 18.106], [5.279, 7.404, 16.22], [9.28, 1.348, 16.222]]}, "notes_on_the_results": {"known_limit": "Where our DFT code holds a lanthanide's 4f shell in the core, it uses pslibrary's PAW files with an added f projector. That projector was set by agreement with VASP, so a repeat in VASP isn't wholly independent. "}, "run_times": ["melt and quench of 2 cells with the learned potential PET-MAD, 64 runs (164 atoms): 2,099 to 4,952 s each on 4 vCPUs (AMD EPYC, Intel Xeon).", "r²SCAN relaxation in our DFT code, 128 runs (164 atoms): 104 to 811 s each on 16 vCPUs (AMD EPYC, Intel Xeon).", "HSE06 single point in our DFT code, 4 runs (164 atoms): 453 to 1,046 s each on 16 vCPUs (AMD EPYC, Intel Xeon)."]}